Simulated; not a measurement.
{"material": "amorphous Ta₁O₁.₅₂N₀.₆₅ on 4H-SiC", "family": "amorphous insulators on GaN and silicon carbide", "design": {"channel": "4H-SiC", "host": "Ta", "guest": null, "share": 0.3, "nitrogen": 0.3}, "what": "one cell of amorphous Ta₁O₁.₅₂N₀.₆₅", "formula": "Ta31N21O46", "method": "Quenched from the melt with the learned potential PET-MAD, which also gave the vibrations, and relaxed with its cell in r²SCAN (our DFT code). The gap with vibrations is from one snapshot, so its difference from the gap at rest is noisy. A gap is at Γ. It passes over one filled level for every 20 anions, and up to as many empty ones that are spread over fewer than ten atoms. The optical permittivity is from r²SCAN in VASP.", "check_against_measurements": {"summary": "Barriers for holes were compared with 18 photoemission values from three groups, mostly of simple oxides on GaN. A change of insulator within one group's values was 0.63 eV off, against 1.03 eV for predicting no change, but among the metal oxides alone it was hardly better than predicting no change. Barriers for electrons failed the same check (1.6 eV off, no better than no change), and oxynitrides, the interface's own dipole and the other properties are unchecked.", "properties": {"barrier for holes": {"bar": "missed, with an error in a change of 0.63 eV, where 0.5 was allowed and predicting no change gives 1.03", "least_change_taken_as_resolved": "0.65 eV"}}, "failed": {"barrier for electrons": "an error in a change of 1.63 eV, against a bar of 0.50 and 1.60 for predicting no change"}}, "known_limit": "Against 12 measured cases on GaN and SiC, ten of this method's conduction edges were within about 0.8 eV, as often high as low. MgO's was about 3 eV too low, and that of an oxide of Al and Ti 1.5 eV too high. So a change in the barrier for electrons between insulators was no better than predicting none.", "caveats": ["By our own rule, a cell is partly crystallised if its cations' strongest Bragg peak is over half a perfect crystal's. Glassy ones have 0.15 to 0.4 of it, and some lie between.", "The hybrid's gaps of these glasses can miss those of real films by about 2 eV either way. Silica's is 9.9 eV against a measured 8.9 (Afanas'ev and Stesmans, 2000), and MgO's barriers on GaN are 2.3 eV for holes and 0.1 for electrons, against a measured 1.2 and 2.8 (Supardan and colleagues, 2019)."], "quench_ps": 13.8, "partly_crystallised": false, "density_g_cm3": 6.875, "optical_permittivity_zz": 4.811, "gap_ev": {"r2scan": 3.104, "hse06": 3.893, "dielectric_dependent_pbe0": 4.318, "dielectric_dependent_pbe0_with_vibrations": 4.229}, "cations": {"Ta": {"anions_around": 5.161, "median_bond_angstrom": 1.958}}, "largest_force_left_ev_angstrom": 0.057, "structure_from_learned_potential": {"lattice_angstrom": [[11.652, 0.0, 0.0], [0.0, 11.652, 0.0], [0.0, 0.0, 11.652]], "sites_fractional": [["Ta", 0.6464, 0.4013, 0.0298], ["Ta", 0.5243, 0.6486, 0.8584], ["Ta", 0.9137, 0.4164, 0.6532], ["Ta", 0.5135, 0.2819, 0.3899], ["Ta", 0.366, 0.6661, 0.5638], ["O", 0.6732, 0.252, 0.4257], ["N", 0.3784, 0.639, 0.928], ["Ta", 0.7623, 0.1521, 0.9753], ["O", 0.1075, 0.2799, 0.9374], ["O", 0.4034, 0.383, 0.3196], ["N", 0.4591, 0.084, 0.7877], ["N", 0.4105, 0.6398, 0.3954], ["O", 0.3486, 0.946, 0.9669], ["Ta", 0.4363, 0.2565, 0.1375], ["O", 0.7443, 0.4717, 0.6867], ["O", 0.6195, 0.7121, 0.9868], ["O", 0.892, 0.1938, 0.3334], ["O", 0.1673, 0.4976, 0.0005], ["O", 0.1427, 0.73, 0.9589], ["N", 0.6878, 0.2914, 0.8951], ["O", 0.7662, 0.8471, 0.1394], ["O", 0.4594, 0.6236, 0.6901], ["Ta", 0.15, 0.2027, 0.0735], ["N", 0.4427, 0.2336, 0.5216], ["Ta", 0.0882, 0.6392, 0.6141], ["O", 0.2694, 0.7929, 0.1151], ["Ta", 0.632, 0.3813, 0.7743], ["Ta", 0.692, 0.9611, 0.5161], ["N", 0.7273, 0.265, 0.1066], ["O", 0.4814, 0.3304, 0.7401], ["O", 0.476, 0.1621, 0.0135], ["O", 0.9928, 0.5825, 0.887], ["N", 0.8726, 0.0956, 0.0988], ["O", 0.7871, 0.6319, 0.2738], ["N", 0.6561, 0.9515, 0.359], ["Ta", 0.8842, 0.1055, 0.697], ["Ta", 0.9666, 0.7386, 0.9328], ["O", 0.6828, 0.6804, 0.7724], ["N", 0.5377, 0.8622, 0.8114], ["O", 0.4134, 0.8881, 0.2995], ["Ta", 0.3292, 0.7493, 0.2753], ["O", 0.7511, 0.0072, 0.7329], ["N", 0.5828, 0.4966, 0.8863], ["O", 0.2873, 0.966, 0.6748], ["Ta", 0.7567, 0.6487, 0.6315], ["Ta", 0.1877, 0.8972, 0.0048], ["Ta", 0.708, 0.8594, 0.7765], ["Ta", 0.8245, 0.2295, 0.4715], ["O", 0.0608, 0.4704, 0.6272], ["N", 0.2797, 0.2737, 0.1249], ["Ta", 0.8781, 0.2694, 0.1819], ["O", 0.9078, 0.6075, 0.6566], ["N", 0.018, 0.6922, 0.481], ["N", 0.3318, 0.5947, 0.1825], ["O", 0.154, 0.9314, 0.8522], ["O", 0.5732, 0.6432, 0.2048], ["Ta", 0.449, 0.9359, 0.6818], ["Ta", 0.4605, 0.5349, 0.2671], ["O", 0.9619, 0.9094, 0.2938], ["N", 0.1932, 0.783, 0.3436], ["O", 0.4316, 0.8181, 0.5693], ["O", 0.9349, 0.385, 0.8107], ["N", 0.9191, 0.2515, 0.6185], ["O", 0.0115, 0.0155, 0.7026], ["Ta", 0.1391, 0.8991, 0.6897], ["Ta", 0.0249, 0.4287, 0.9415], ["Ta", 0.5306, 0.9926, 0.2625], ["O", 0.731, 0.5242, 0.078], ["O", 0.2239, 0.7579, 0.626], ["N", 0.5078, 0.405, 0.1182], ["O", 0.8452, 0.8229, 0.8561], ["O", 0.0946, 0.9287, 0.5265], ["N", 0.8138, 0.0732, 0.5319], ["N", 0.7349, 0.8179, 0.6089], ["O", 0.8706, 0.6833, 0.0424], ["O", 0.6665, 0.0293, 0.9408], ["N", 0.0088, 0.876, 0.041], ["Ta", 0.5158, 0.1877, 0.6609], ["Ta", 0.491, 0.0137, 0.9355], ["Ta", 0.8995, 0.9378, 0.1447], ["O", 0.6688, 0.2404, 0.6638], ["N", 0.4898, 0.16, 0.2739], ["O", 0.2361, 0.5687, 0.5631], ["O", 0.1687, 0.0407, 0.0827], ["O", 0.5419, 0.964, 0.1099], ["N", 0.5539, 0.0227, 0.5857], ["O", 0.0484, 0.7626, 0.734], ["Ta", 0.2607, 0.6283, 0.0319], ["Ta", 0.0555, 0.8315, 0.4079], ["O", 0.7004, 0.6008, 0.4924], ["Ta", 0.7118, 0.6857, 0.1199], ["O", 0.8731, 0.1527, 0.8546], ["Ta", 0.7558, 0.5055, 0.3635], ["O", 0.8367, 0.4001, 0.2683], ["O", 0.6056, 0.4491, 0.3455], ["O", 0.843, 0.4147, 0.487], ["O", 0.0464, 0.2436, 0.1836], ["O", 0.932, 0.3855, 0.0594]]}, "structure_after_r2scan": {"lattice_angstrom": [[11.635, 0.006, -0.311], [0.006, 11.678, 0.22], [-0.311, 0.22, 11.815]], "sites_fractional": [["Ta", 0.6462, 0.4024, 0.0307], ["Ta", 0.5216, 0.6506, 0.8556], ["Ta", 0.9183, 0.4143, 0.6576], ["Ta", 0.5187, 0.2885, 0.3806], ["Ta", 0.3598, 0.6729, 0.5621], ["O", 0.6809, 0.2662, 0.4255], ["N", 0.3814, 0.6407, 0.9281], ["Ta", 0.7651, 0.1524, 0.9762], ["O", 0.1081, 0.2828, 0.9473], ["O", 0.4074, 0.4044, 0.3383], ["N", 0.4627, 0.0773, 0.7771], ["N", 0.4138, 0.6552, 0.3977], ["O", 0.3499, 0.9363, 0.9527], ["Ta", 0.432, 0.2488, 0.1222], ["O", 0.7463, 0.4639, 0.685], ["O", 0.6229, 0.7089, 0.9811], ["O", 0.8969, 0.1921, 0.3418], ["O", 0.172, 0.5009, 0.0032], ["O", 0.1387, 0.7291, 0.9649], ["N", 0.6914, 0.2952, 0.902], ["O", 0.7549, 0.8498, 0.1332], ["O", 0.4531, 0.6254, 0.69], ["Ta", 0.1529, 0.2013, 0.0812], ["N", 0.4598, 0.2304, 0.5103], ["Ta", 0.0895, 0.637, 0.6048], ["O", 0.275, 0.7953, 0.1105], ["Ta", 0.6336, 0.3818, 0.7764], ["Ta", 0.69, 0.9608, 0.519], ["N", 0.7346, 0.2649, 0.1073], ["O", 0.4877, 0.3245, 0.7291], ["O", 0.4397, 0.1648, 0.9884], ["O", 0.9779, 0.5846, 0.9048], ["N", 0.8702, 0.0914, 0.1058], ["O", 0.7917, 0.6344, 0.2792], ["N", 0.6543, 0.9578, 0.3619], ["Ta", 0.8792, 0.1026, 0.7033], ["Ta", 0.9604, 0.7356, 0.959], ["O", 0.6833, 0.6676, 0.7634], ["N", 0.5393, 0.8445, 0.799], ["O", 0.4071, 0.9019, 0.296], ["Ta", 0.3256, 0.7617, 0.2733], ["O", 0.7537, 0.9919, 0.7392], ["N", 0.5846, 0.495, 0.8818], ["O", 0.2834, 0.957, 0.6813], ["Ta", 0.7532, 0.6401, 0.6236], ["Ta", 0.1853, 0.8993, 0.9987], ["Ta", 0.7073, 0.8415, 0.7698], ["Ta", 0.8313, 0.2308, 0.4739], ["O", 0.0663, 0.4701, 0.6402], ["N", 0.2787, 0.2792, 0.1408], ["Ta", 0.8838, 0.2696, 0.1893], ["O", 0.907, 0.603, 0.6429], ["N", 0.0156, 0.6915, 0.4692], ["N", 0.3355, 0.6025, 0.1872], ["O", 0.1445, 0.9238, 0.8473], ["O", 0.5721, 0.6596, 0.2084], ["Ta", 0.4475, 0.9321, 0.6794], ["Ta", 0.462, 0.5521, 0.2857], ["O", 0.9527, 0.907, 0.2931], ["N", 0.1932, 0.7913, 0.3408], ["O", 0.4211, 0.8253, 0.5613], ["O", 0.9383, 0.3886, 0.8159], ["N", 0.9207, 0.2501, 0.6265], ["O", 0.0062, 0.0126, 0.699], ["Ta", 0.1329, 0.8952, 0.6846], ["Ta", 0.0257, 0.4313, 0.9499], ["Ta", 0.5281, 0.0009, 0.2611], ["O", 0.7234, 0.5271, 0.0878], ["O", 0.224, 0.7534, 0.6252], ["N", 0.5064, 0.3912, 0.1062], ["O", 0.8424, 0.8066, 0.8651], ["O", 0.0904, 0.9306, 0.5228], ["N", 0.8076, 0.0768, 0.5395], ["N", 0.733, 0.8111, 0.6049], ["O", 0.8787, 0.6848, 0.0752], ["O", 0.6568, 0.0418, 0.9433], ["N", 0.0128, 0.8819, 0.046], ["Ta", 0.5257, 0.1832, 0.6566], ["Ta", 0.4827, 0.0219, 0.9342], ["Ta", 0.8954, 0.9326, 0.1423], ["O", 0.6784, 0.2304, 0.6782], ["N", 0.4919, 0.1679, 0.267], ["O", 0.2325, 0.5719, 0.5465], ["O", 0.1865, 0.0436, 0.0702], ["O", 0.5366, 0.9797, 0.1099], ["N", 0.5549, 0.0177, 0.5862], ["O", 0.0502, 0.7563, 0.7162], ["Ta", 0.2663, 0.6306, 0.032], ["Ta", 0.0559, 0.8337, 0.4047], ["O", 0.6974, 0.5919, 0.4852], ["Ta", 0.7057, 0.6882, 0.1257], ["O", 0.8717, 0.1455, 0.8594], ["Ta", 0.7639, 0.5027, 0.3609], ["O", 0.8456, 0.4004, 0.2706], ["O", 0.6128, 0.4533, 0.326], ["O", 0.8528, 0.4152, 0.4892], ["O", 0.0473, 0.2229, 0.1881], ["O", 0.9392, 0.3853, 0.0677]]}, "run_times": ["r²SCAN and HSE06 on the channel's crystal in our DFT code (8 atoms): 8 s on 16 vCPUs (Intel Xeon).", "melt, quench and vibrations of the glass with PET-MAD, 6 runs (98 atoms): 1,614 to 2,679 s each on 4 vCPUs (AMD EPYC).", "r²SCAN relaxation of the glass in our DFT code, 6 runs (98 atoms): 198 to 735 s each on 16 vCPUs (AMD EPYC, Intel Xeon).", "levels of the glass in our DFT code, once with HSE06 and twice with dielectric-dependent PBE0, 6 runs (98 atoms): 195 to 745 s each on 16 vCPUs (AMD EPYC, Intel Xeon).", "melt and quench of the insulator on the channel with PET-MAD, 10 runs (274 atoms): 684 to 1,624 s each on 16 vCPUs (AMD EPYC, Intel Xeon).", "r²SCAN relaxation of the stack in our DFT code, 10 runs (370 atoms): 190 to 437 s each on 16 vCPUs (AMD EPYC, Intel Xeon)."]}